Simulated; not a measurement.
{"material": "Sn on BeTe(001)", "family": "semiconductors under one contact", "design": {"semiconductor": "BeTe", "face": "(001)", "contact": "Sn"}, "name": "Sn on BeTe(001)", "semiconductor": "BeTe", "semiconductor_face": "(001)", "contact": "Sn", "contact_structure": "white tin", "contact_space_group": "I4_1/amd", "spin": "none, so any magnetic order is left out", "terminating_element": null, "segregated_element": null, "method": "Periodic cells of alternating semiconductor and contact, each with two interfaces and its own orientation of the contact, which takes the strain. The learned potential PET-MAD chose each cell's endings and arrangement. Our DFT code then relaxed all but the semiconductor's middle in r²SCAN (PAW, 480 eV). A barrier joins r²SCAN's Fermi level to the bulk's HSE06 band edges through the electrostatic potential in that middle, with spin–orbit coupling in the valence edge. It and the interface energy are means of the cell's two interfaces. The interface energy is against the bulk semiconductor and the strained contact, whose strain energy is the learned potential's, at the chemical potentials given, which are in the middle of any range that is left free, and against the pure element for any added atoms. That with no reservoir has each cell at the potentials that favour it least, of those that the two crystals allow. A relaxation has settled once its forces are under 0.12 eV/Å and the next step promises under 0.03 eV, or once they are under 0.35 eV/Å and two steps have gained under 0.03 eV.", "check_against_measurements": {"summary": "The calculated electron barriers were compared with 84 published values, for cleanly laid metals and a few silicides on 16 semiconductors, and their difference between two semiconductors under one contact was 0.42 eV off (root mean square), or 0.38 eV without two partly finished cases. Diamond, SiC, GaN and ZnO were then set aside, as their barriers had been 0.6 to 1.2 eV off in separate checks of changing the contact, and on the other eleven it was 0.30 eV off, against 0.58 eV for predicting none, with barriers that were 0.16 eV too low on average, and nearly 0.4 eV on ZnS, ZnTe and CdTe. The difference between two contacts on one III–V crystal was worse than predicting none, and so was that between two nitrides or other such compounds on Si or Ge. On Ge, counting a later comparison, six of the seven contacts that were calculated under 0.35 eV measure 0.49 to 0.60. The ordered alloys, InAs, GaSb, AlSb, AlP, BP, BAs, BeTe, CdSe, the polar faces of CdS, compound contacts on any of these but Si and Ge, hole barriers, interface energies and the effect of changing the face are unchecked.", "properties": {"electron barrier": {"bar": "missed, with an error in a change of 0.42 eV, against a bar of 0.40 and 1.50 for predicting no change, once two partly finished cases are counted", "least_change_taken_as_resolved": "0.45 eV"}}, "failed": {"a barrier's change between two contacts on one III–V crystal": "an error in a change of 0.22 eV, against a bar of 0.40 and 0.17 for predicting no change", "a barrier's change between two nitrides or other such compounds on Si or Ge": "an error in a change of 0.36 eV, against a bar of 0.40 and 0.26 for predicting no change"}}, "notes": ["every interface is clean and at 0 K; the search lets the outer 3 to 4 Å of each crystal mix, which for a reactive metal can take up most or all of the contact, as that may be only 11 Å thick", "the search is short and can miss the lowest arrangement, and the barriers have no image lowering or band bending", "the k-mesh is shifted to leave out the zone's centre, so states at a band's very edge aren't sampled; a negative barrier means that the Fermi level lies in the band, and its size is rough", "VASP supplied the band edges' small steps from the k-mesh to the true extrema, and the spin–orbit shift"], "caution": "Some of these results are doubtful; see the notes after them.", "electron_barrier_eV": 1.58, "hole_barrier_eV": 0.83, "hse06_band_gap_eV": 2.41, "interface_energy_J_per_m2": 0.48, "interface_energy_with_no_reservoir_J_per_m2": 0.71, "values_are": "means over the cells", "cells_without_a_result": 0, "barrier_standard_error_eV": 0.1, "barrier_standard_error_is": "from the 0.14 eV by which such a contact's cells usually scatter", "chemical_potentials_against_the_elements_eV": {"Be": -0.47, "Te": -0.47, "Sn": 0.0}, "cells": [{"contact_face": "(110)", "contact_strains_percent": [0.5, -3.8], "area_angstrom2": 64.1, "formula": "Be32Sn38Te36", "electron_barrier_eV": 1.52, "hole_barrier_eV": 0.89, "interface_energy_J_per_m2": 0.47, "k_mesh": [4, 4, 1], "largest_force_eV_per_angstrom": 0.08, "relaxation_settled": true, "thickest_mixed_layer_angstrom": 0.0, "contact_atoms": 38, "contact_atoms_over_3.6_angstrom_from_the_semiconductors": 30, "structure_from_the_learned_potential": {"lattice_angstrom": [[-8.005, 0.0, 0.0], [-4.002, -8.005, 0.0], [0.137, 2.067, 41.752]], "species": ["Sn", "Sn", "Sn", "Sn", "Sn", "Sn", "Sn", "Sn", "Sn", "Te", "Te", "Te", "Te", "Be", "Be", "Be", "Be", "Te", "Te", "Te", "Te", "Be", "Be", "Be", "Be", "Te", "Te", "Te", "Te", "Be", "Be", "Be", "Be", "Te", "Te", "Te", "Te", "Be", "Be", "Be", "Be", "Te", "Te", "Te", "Te", "Be", "Be", "Be", "Be", "Te", "Te", "Te", "Te", "Be", "Be", "Be", "Be", "Te", "Te", "Te", "Te", "Be", "Be", "Be", "Be", "Te", "Te", "Te", "Te", "Be", "Be", "Be", "Be", "Te", "Te", "Te", "Te", "Sn", "Sn", "Sn", "Sn", "Sn", "Sn", "Sn", "Sn", "Sn", "Sn", "Sn", "Sn", "Sn", "Sn", "Sn", "Sn", "Sn", "Sn", "Sn", "Sn", "Sn", "Sn", "Sn", "Sn", "Sn", "Sn", "Sn", "Sn", "Sn"], "cartesian_positions_angstrom": [[-2.161, -1.51, -15.846], [-5.956, -2.509, -15.838], [-6.148, -6.002, -15.748], [-10.034, -7.511, -15.273], [-1.879, -4.471, -15.233], [-7.547, -7.925, -13.482], [-7.46, -4.047, -13.439], [-4.483, -7.95, -13.439], [-4.411, -4.052, -13.453], [-4.003, -1.99, -11.358], [-8.001, -1.995, -11.358], [-4.02, -6.001, -11.27], [-7.978, -5.996, -11.262], [-2.004, -2.034, -9.946], [-5.999, -1.964, -9.94], [-9.995, -6.004, -9.899], [-6.005, -6.003, -9.865], [-5.998, 0.003, -8.501], [-1.996, -0.029, -8.505], [-2.0, -4.003, -8.507], [-6.001, -3.974, -8.508], [-7.999, -3.994, -7.074], [-3.994, -0.007, -7.07], [-0.001, -0.007, -7.07], [-4.005, -3.994, -7.073], [-4.004, -6.002, -5.673], [-8.001, -6.002, -5.673], [-8.004, -2.002, -5.662], [-4.001, -2.003, -5.661], [-6.004, -2.001, -4.245], [-2.001, -2.001, -4.245], [-6.004, -6.004, -4.245], [-10.006, -6.004, -4.245], [-6.004, 0.0, -2.83], [-2.001, 0.0, -2.83], [-6.004, -4.002, -2.83], [-10.006, -4.002, -2.83], [-4.002, -4.002, -1.415], [-8.005, -4.002, -1.415], [0.0, 0.0, -1.415], [-4.002, 0.0, -1.415], [-4.002, -2.001, 0.0], [-8.005, -2.001, 0.0], [-4.002, -6.004, 0.0], [-8.005, -6.004, 0.0], [-10.006, -6.004, 1.415], [-6.004, -6.004, 1.415], [-6.004, -2.001, 1.415], [-2.001, -2.001, 1.415], [-10.006, -4.002, 2.83], [-6.004, -4.002, 2.83], [-6.004, 0.0, 2.83], [-2.001, 0.0, 2.83], [-8.005, -8.005, 4.245], [-4.002, -8.005, 4.245], [-4.002, -4.002, 4.245], [-8.005, -4.002, 4.245], [-8.007, -6.011, 5.664], [-4.003, -6.01, 5.666], [-4.006, -1.995, 5.664], [-8.005, -1.997, 5.666], [-6.005, -1.993, 7.077], [-10.008, -6.011, 7.075], [-6.008, -6.007, 7.07], [-2.006, -1.996, 7.07], [-6.009, 0.0, 8.535], [-6.006, -4.004, 8.478], [-10.01, -4.003, 8.475], [-2.001, -0.0, 8.52], [-4.006, -4.018, 9.883], [-8.01, -3.995, 9.878], [-8.0, -8.004, 9.946], [-8.018, 0.001, 9.955], [-3.99, -2.05, 11.29], [-7.993, -5.958, 11.294], [-4.004, -5.986, 11.34], [-8.011, -2.026, 11.321], [-1.995, -2.558, 13.466], [-5.992, -5.4, 13.456], [-9.984, -5.575, 13.461], [-5.994, -2.408, 13.458], [0.067, 0.019, 15.454], [-7.883, -6.488, 15.594], [-3.925, -1.517, 15.627], [-3.97, -4.719, 15.809], [-7.994, -3.28, 15.812], [-5.928, -0.284, 17.632], [-5.701, -6.692, 17.625], [-9.776, -5.127, 17.714], [-5.818, -3.436, 17.765], [-1.794, -1.823, 17.688], [-7.76, -1.334, 19.84], [-7.779, -7.708, 19.684], [-3.78, -6.128, 19.884], [-7.735, -4.549, 19.878], [-3.709, -2.935, 19.857], [-5.758, -2.136, 21.911], [-1.801, -0.488, 21.855], [-9.706, -6.978, 21.916], [-5.74, -5.307, 22.002], [-1.732, -3.763, 22.007], [-7.824, -2.615, 24.067], [-3.716, -1.331, 24.048], [-3.84, -7.52, 23.957], [-7.856, -5.865, 24.131], [-3.75, -4.413, 24.175]]}, "structure_relaxed_in_r2scan": {"lattice_angstrom": [[-8.005, 0.0, 0.0], [-4.002, -8.005, 0.0], [0.187, 2.119, 41.727]], "species": ["Sn", "Sn", "Sn", "Sn", "Sn", "Sn", "Sn", "Sn", "Sn", "Te", "Te", "Te", "Te", "Be", "Be", "Be", "Be", "Te", "Te", "Te", "Te", "Be", "Be", "Be", "Be", "Te", "Te", "Te", "Te", "Be", "Be", "Be", "Be", "Te", "Te", "Te", "Te", "Be", "Be", "Be", "Be", "Te", "Te", "Te", "Te", "Be", "Be", "Be", "Be", "Te", "Te", "Te", "Te", "Be", "Be", "Be", "Be", "Te", "Te", "Te", "Te", "Be", "Be", "Be", "Be", "Te", "Te", "Te", "Te", "Be", "Be", "Be", "Be", "Te", "Te", "Te", "Te", "Sn", "Sn", "Sn", "Sn", "Sn", "Sn", "Sn", "Sn", "Sn", "Sn", "Sn", "Sn", "Sn", "Sn", "Sn", "Sn", "Sn", "Sn", "Sn", "Sn", "Sn", "Sn", "Sn", "Sn", "Sn", "Sn", "Sn", "Sn", "Sn"], "cartesian_positions_angstrom": [[-2.283, -1.61, -15.837], [-5.874, -2.442, -15.776], [-6.169, -6.004, -15.748], [-10.083, -7.476, -15.24], [-1.818, -4.475, -15.189], [-7.489, -7.93, -13.571], [-7.41, -4.053, -13.44], [-4.493, -7.937, -13.404], [-4.43, -4.048, -13.498], [-4.005, -1.981, -11.386], [-8.007, -2.0, -11.346], [-4.001, -5.987, -11.261], [-7.98, -6.017, -11.278], [-2.018, -2.031, -9.949], [-5.992, -1.968, -9.948], [-9.985, -6.004, -9.898], [-6.005, -6.006, -9.877], [-5.996, -0.001, -8.492], [-2.0, -0.026, -8.496], [-2.001, -4.001, -8.494], [-6.001, -3.977, -8.5], [-7.999, -3.994, -7.081], [-3.995, -0.006, -7.076], [-0.0, -0.008, -7.08], [-4.005, -3.994, -7.079], [-4.004, -6.004, -5.668], [-8.002, -6.002, -5.666], [-8.004, -2.001, -5.657], [-4.002, -2.0, -5.655], [-6.004, -2.001, -4.245], [-2.001, -2.001, -4.245], [-6.004, -6.004, -4.245], [-10.006, -6.004, -4.245], [-6.004, 0.0, -2.83], [-2.001, 0.0, -2.83], [-6.004, -4.002, -2.83], [-10.006, -4.002, -2.83], [-4.002, -4.002, -1.415], [-8.005, -4.002, -1.415], [0.0, 0.0, -1.415], [-4.002, 0.0, -1.415], [-4.002, -2.001, 0.0], [-8.005, -2.001, 0.0], [-4.002, -6.004, 0.0], [-8.005, -6.004, 0.0], [-10.006, -6.004, 1.415], [-6.004, -6.004, 1.415], [-6.004, -2.001, 1.415], [-2.001, -2.001, 1.415], [-10.006, -4.002, 2.83], [-6.004, -4.002, 2.83], [-6.004, 0.0, 2.83], [-2.001, 0.0, 2.83], [-8.005, -8.005, 4.245], [-4.002, -8.005, 4.245], [-4.002, -4.002, 4.245], [-8.005, -4.002, 4.245], [-8.012, -6.008, 5.661], [-4.006, -6.007, 5.66], [-4.007, -1.995, 5.662], [-8.007, -1.998, 5.662], [-6.008, -1.994, 7.084], [-10.013, -6.006, 7.084], [-6.01, -6.005, 7.073], [-2.006, -2.0, 7.078], [-6.016, 0.005, 8.522], [-6.01, -4.004, 8.475], [-10.021, -4.001, 8.483], [-2.006, 0.001, 8.5], [-4.02, -4.005, 9.907], [-8.013, -4.001, 9.887], [-8.001, -8.008, 9.933], [-8.03, 0.009, 9.948], [-4.025, -2.025, 11.307], [-7.98, -5.976, 11.29], [-4.032, -5.982, 11.362], [-8.033, -2.013, 11.314], [-2.006, -2.61, 13.468], [-6.016, -5.308, 13.512], [-9.984, -5.647, 13.473], [-6.056, -2.296, 13.516], [0.112, -0.0, 15.28], [-7.853, -6.523, 15.622], [-3.885, -1.552, 15.63], [-3.945, -4.783, 15.788], [-8.057, -3.356, 15.832], [-5.943, -0.304, 17.585], [-5.659, -6.682, 17.639], [-9.767, -5.182, 17.745], [-5.805, -3.405, 17.764], [-1.79, -1.747, 17.718], [-7.727, -1.284, 19.818], [-7.781, -7.74, 19.659], [-3.774, -6.085, 19.905], [-7.688, -4.608, 19.823], [-3.682, -2.873, 19.813], [-5.795, -2.156, 21.901], [-1.813, -0.435, 21.9], [-9.658, -7.007, 22.002], [-5.738, -5.273, 22.016], [-1.711, -3.748, 22.01], [-7.852, -2.592, 24.035], [-3.734, -1.395, 23.977], [-3.81, -7.571, 24.009], [-7.83, -5.816, 24.074], [-3.731, -4.479, 24.12]]}}, {"contact_face": "(100)", "contact_strains_percent": [4.2, -1.5], "area_angstrom2": 96.1, "formula": "Be48Sn41Te54", "electron_barrier_eV": 1.63, "hole_barrier_eV": 0.78, "interface_energy_J_per_m2": 0.49, "k_mesh": [4, 4, 1], "largest_force_eV_per_angstrom": 0.099, "relaxation_settled": true, "thickest_mixed_layer_angstrom": 0.0, "contact_atoms": 41, "contact_atoms_over_3.6_angstrom_from_the_semiconductors": 31, "structure_from_the_learned_potential": {"lattice_angstrom": [[4.002, 8.005, 0.0], [-8.005, 8.005, 0.0], [-1.057, 2.902, 38.225]], "species": ["Sn", "Sn", "Sn", "Sn", "Sn", "Sn", "Sn", "Sn", "Sn", "Sn", "Sn", "Sn", "Sn", "Sn", "Sn", "Sn", "Te", "Te", "Te", "Te", "Te", "Te", "Be", "Be", "Be", "Be", "Be", "Be", "Te", "Te", "Te", "Te", "Te", "Te", "Be", "Be", "Be", "Be", "Be", "Be", "Te", "Te", "Te", "Te", "Te", "Te", "Be", "Be", "Be", "Be", "Be", "Be", "Te", "Te", "Te", "Te", "Te", "Te", "Be", "Be", "Be", "Be", "Be", "Be", "Te", "Te", "Te", "Te", "Te", "Te", "Be", "Be", "Be", "Be", "Be", "Be", "Te", "Te", "Te", "Te", "Te", "Te", "Be", "Be", "Be", "Be", "Be", "Be", "Te", "Te", "Te", "Te", "Te", "Te", "Be", "Be", "Be", "Be", "Be", "Be", "Te", "Te", "Te", "Te", "Te", "Te", "Be", "Be", "Be", "Be", "Be", "Be", "Te", "Te", "Te", "Te", "Te", "Te", "Sn", "Sn", "Sn", "Sn", "Sn", "Sn", "Sn", "Sn", "Sn", "Sn", "Sn", "Sn", "Sn", "Sn", "Sn", "Sn", "Sn", "Sn", "Sn", "Sn", "Sn", "Sn", "Sn", "Sn", "Sn"], "cartesian_positions_angstrom": [[-2.203, 13.609, -15.762], [-3.161, 5.685, -16.34], [2.708, 6.845, -15.744], [-5.196, 8.104, -17.078], [-0.086, 5.773, -16.231], [0.409, 2.849, -16.193], [-4.444, 10.726, -16.152], [1.736, 9.667, -15.936], [-1.378, 10.508, -16.067], [-1.935, 7.943, -14.797], [2.521, 4.414, -13.94], [-3.459, 3.892, -13.717], [4.563, 7.99, -13.447], [-0.417, 3.986, -13.229], [-4.398, 8.042, -13.162], [0.567, 7.953, -13.27], [-4.021, 10.228, -11.386], [-3.988, 5.877, -11.34], [-3.978, 13.916, -11.46], [0.005, 1.94, -11.251], [0.011, 10.045, -11.314], [-0.015, 6.017, -11.172], [-2.058, 10.004, -9.956], [-5.928, 10.031, -9.907], [-6.023, 5.958, -9.962], [1.97, 9.988, -9.882], [-2.056, 6.036, -9.856], [2.09, 6.015, -9.921], [-5.997, 7.986, -8.541], [-2.005, 11.995, -8.506], [2.007, 7.994, -8.484], [-2.024, 8.034, -8.496], [-5.975, 12.022, -8.487], [-1.999, 4.002, -8.483], [-7.982, 8.005, -7.083], [-0.01, 8.002, -7.075], [-0.007, 12.003, -7.068], [-4.022, 8.006, -7.076], [-3.99, 12.008, -7.057], [0.016, 4.011, -7.07], [0.007, 2.001, -5.671], [-0.002, 6.005, -5.662], [-0.0, 10.0, -5.663], [-4.004, 6.002, -5.666], [-4.005, 10.002, -5.66], [-3.996, 14.014, -5.661], [-2.001, 14.008, -4.245], [-6.004, 10.006, -4.245], [2.001, 6.004, -4.245], [-2.001, 2.001, -4.245], [-2.001, 6.004, -4.245], [-2.001, 10.006, -4.245], [-6.004, 8.005, -2.83], [-6.004, 12.007, -2.83], [2.001, 8.005, -2.83], [-2.001, 4.002, -2.83], [-2.001, 8.005, -2.83], [-2.001, 12.007, -2.83], [-4.002, 4.002, -1.415], [-4.002, 8.005, -1.415], [-4.002, 12.007, -1.415], [0.0, 0.0, -1.415], [0.0, 4.002, -1.415], [0.0, 8.005, -1.415], [-4.002, 6.004, 0.0], [-4.002, 10.006, 0.0], [-4.002, 14.008, 0.0], [0.0, 2.001, 0.0], [0.0, 6.004, 0.0], [0.0, 10.006, 0.0], [-2.001, 2.001, 1.415], [-2.001, 6.004, 1.415], [-2.001, 10.006, 1.415], [-6.004, 6.004, 1.415], [-6.004, 10.006, 1.415], [2.001, 6.004, 1.415], [-2.001, 4.002, 2.83], [-2.001, 8.005, 2.83], [-2.001, 12.007, 2.83], [-6.004, 8.005, 2.83], [-6.004, 12.007, 2.83], [2.001, 8.005, 2.83], [0.0, 0.0, 4.245], [0.0, 4.002, 4.245], [0.0, 8.005, 4.245], [-4.002, 4.002, 4.245], [-4.002, 8.005, 4.245], [-4.002, 12.007, 4.245], [-0.002, 2.004, 5.659], [0.003, 6.003, 5.665], [-0.003, 10.004, 5.659], [-4.004, 5.998, 5.658], [-4.005, 10.017, 5.659], [-4.004, 13.998, 5.666], [-2.004, 10.021, 7.069], [-2.003, 6.006, 7.07], [1.996, 9.99, 7.069], [-6.006, 10.015, 7.075], [-2.0, 14.002, 7.076], [2.0, 5.99, 7.087], [-2.051, 8.018, 8.466], [-6.004, 8.006, 8.472], [-2.005, 3.989, 8.493], [2.037, 7.997, 8.492], [-6.023, 11.996, 8.529], [-1.974, 12.007, 8.522], [-0.022, 7.99, 9.774], [-0.054, 3.89, 9.95], [-7.967, 7.989, 9.956], [-3.948, 4.139, 9.95], [-4.03, 8.008, 9.955], [-3.993, 12.008, 9.938], [-0.171, 6.022, 11.178], [0.046, 9.98, 11.22], [-3.726, 13.983, 11.333], [0.205, 1.947, 11.449], [-4.21, 6.05, 11.432], [-4.265, 10.022, 11.326], [2.031, 6.355, 12.89], [2.066, 9.252, 13.176], [-2.113, 9.629, 13.038], [-2.192, 6.704, 13.374], [1.315, 4.238, 14.759], [-3.3, 3.993, 16.435], [-4.11, 7.509, 15.855], [1.802, 9.241, 16.14], [2.473, 6.333, 16.464], [-4.739, 10.393, 16.094], [-2.012, 11.418, 15.329], [-1.141, 8.759, 16.564], [-2.644, 14.128, 16.327], [0.554, 1.64, 17.078], [-0.997, 5.69, 15.922], [1.792, 9.572, 19.544], [-3.684, 4.472, 19.311], [-4.011, 7.566, 18.914], [-4.284, 10.738, 18.984], [2.077, 6.651, 19.331], [-7.167, 8.028, 19.504], [-0.181, 3.654, 19.049], [-0.967, 6.548, 19.101], [-1.368, 9.844, 19.29], [-2.582, 13.124, 19.142]]}, "structure_relaxed_in_r2scan": {"lattice_angstrom": [[4.002, 8.005, 0.0], [-8.005, 8.005, 0.0], [-1.042, 2.894, 38.312]], "species": ["Sn", "Sn", "Sn", "Sn", "Sn", "Sn", "Sn", "Sn", "Sn", "Sn", "Sn", "Sn", "Sn", "Sn", "Sn", "Sn", "Te", "Te", "Te", "Te", "Te", "Te", "Be", "Be", "Be", "Be", "Be", "Be", "Te", "Te", "Te", "Te", "Te", "Te", "Be", "Be", "Be", "Be", "Be", "Be", "Te", "Te", "Te", "Te", "Te", "Te", "Be", "Be", "Be", "Be", "Be", "Be", "Te", "Te", "Te", "Te", "Te", "Te", "Be", "Be", "Be", "Be", "Be", "Be", "Te", "Te", "Te", "Te", "Te", "Te", "Be", "Be", "Be", "Be", "Be", "Be", "Te", "Te", "Te", "Te", "Te", "Te", "Be", "Be", "Be", "Be", "Be", "Be", "Te", "Te", "Te", "Te", "Te", "Te", "Be", "Be", "Be", "Be", "Be", "Be", "Te", "Te", "Te", "Te", "Te", "Te", "Be", "Be", "Be", "Be", "Be", "Be", "Te", "Te", "Te", "Te", "Te", "Te", "Sn", "Sn", "Sn", "Sn", "Sn", "Sn", "Sn", "Sn", "Sn", "Sn", "Sn", "Sn", "Sn", "Sn", "Sn", "Sn", "Sn", "Sn", "Sn", "Sn", "Sn", "Sn", "Sn", "Sn", "Sn"], "cartesian_positions_angstrom": [[-2.219, 13.639, -15.876], [-3.114, 5.719, -16.273], [2.637, 6.795, -15.636], [-5.136, 8.122, -17.092], [-0.1, 5.706, -16.337], [0.433, 2.784, -16.241], [-4.408, 10.776, -16.186], [1.73, 9.633, -15.939], [-1.343, 10.476, -16.024], [-1.942, 7.938, -14.745], [2.583, 4.32, -13.85], [-3.544, 3.841, -13.872], [4.549, 8.041, -13.423], [-0.427, 3.97, -13.284], [-4.4, 8.064, -13.124], [0.564, 8.012, -13.225], [-4.016, 10.223, -11.331], [-4.003, 5.861, -11.352], [-3.977, 13.947, -11.445], [0.005, 1.971, -11.225], [0.003, 10.082, -11.267], [-0.019, 5.996, -11.191], [-2.039, 9.998, -9.92], [-5.935, 10.032, -9.884], [-6.006, 5.967, -9.955], [1.966, 9.993, -9.862], [-2.063, 6.026, -9.871], [2.072, 6.022, -9.924], [-6.004, 7.988, -8.523], [-2.009, 12.004, -8.492], [2.006, 7.993, -8.472], [-2.025, 8.019, -8.482], [-5.976, 12.031, -8.479], [-2.002, 4.008, -8.469], [-7.989, 8.002, -7.08], [-0.01, 8.0, -7.077], [-0.007, 12.006, -7.069], [-4.021, 8.003, -7.075], [-3.993, 12.01, -7.06], [0.011, 4.016, -7.071], [0.006, 2.004, -5.667], [-0.001, 6.008, -5.655], [-0.002, 10.003, -5.661], [-4.006, 6.003, -5.659], [-4.006, 10.004, -5.658], [-3.997, 14.012, -5.654], [-2.001, 14.008, -4.245], [-6.004, 10.006, -4.245], [2.001, 6.004, -4.245], [-2.001, 2.001, -4.245], [-2.001, 6.004, -4.245], [-2.001, 10.006, -4.245], [-6.004, 8.005, -2.83], [-6.004, 12.007, -2.83], [2.001, 8.005, -2.83], [-2.001, 4.002, -2.83], [-2.001, 8.005, -2.83], [-2.001, 12.007, -2.83], [-4.002, 4.002, -1.415], [-4.002, 8.005, -1.415], [-4.002, 12.007, -1.415], [0.0, 0.0, -1.415], [0.0, 4.002, -1.415], [0.0, 8.005, -1.415], [-4.002, 6.004, 0.0], [-4.002, 10.006, 0.0], [-4.002, 14.008, 0.0], [0.0, 2.001, 0.0], [0.0, 6.004, 0.0], [0.0, 10.006, 0.0], [-2.001, 2.001, 1.415], [-2.001, 6.004, 1.415], [-2.001, 10.006, 1.415], [-6.004, 6.004, 1.415], [-6.004, 10.006, 1.415], [2.001, 6.004, 1.415], [-2.001, 4.002, 2.83], [-2.001, 8.005, 2.83], [-2.001, 12.007, 2.83], [-6.004, 8.005, 2.83], [-6.004, 12.007, 2.83], [2.001, 8.005, 2.83], [0.0, 0.0, 4.245], [0.0, 4.002, 4.245], [0.0, 8.005, 4.245], [-4.002, 4.002, 4.245], [-4.002, 8.005, 4.245], [-4.002, 12.007, 4.245], [-0.0, 2.002, 5.655], [0.002, 6.002, 5.659], [-0.002, 10.004, 5.654], [-4.006, 5.999, 5.655], [-4.007, 10.015, 5.658], [-4.006, 13.998, 5.664], [-2.003, 10.019, 7.066], [-2.002, 6.005, 7.064], [1.998, 9.988, 7.064], [-6.008, 10.007, 7.077], [-2.002, 14.002, 7.076], [1.995, 5.988, 7.084], [-2.049, 8.016, 8.452], [-6.009, 8.0, 8.471], [-2.004, 3.987, 8.474], [2.033, 7.995, 8.482], [-6.021, 11.99, 8.514], [-1.982, 12.01, 8.51], [-0.021, 7.987, 9.771], [-0.051, 3.88, 9.927], [-7.978, 7.98, 9.946], [-3.95, 4.146, 9.925], [-4.028, 8.004, 9.93], [-4.0, 12.003, 9.922], [-0.187, 6.011, 11.156], [0.033, 9.991, 11.204], [-3.754, 13.974, 11.32], [0.195, 1.938, 11.435], [-4.216, 6.054, 11.4], [-4.272, 10.013, 11.286], [2.006, 6.325, 12.891], [2.049, 9.232, 13.126], [-2.137, 9.644, 13.022], [-2.205, 6.71, 13.351], [1.352, 4.257, 14.859], [-3.298, 4.053, 16.484], [-4.086, 7.482, 15.847], [1.794, 9.318, 16.065], [2.498, 6.439, 16.466], [-4.679, 10.357, 16.105], [-2.0, 11.415, 15.313], [-1.098, 8.744, 16.597], [-2.604, 14.099, 16.297], [0.56, 1.647, 17.0], [-0.975, 5.754, 15.914], [1.733, 9.633, 19.735], [-3.691, 4.461, 19.384], [-3.989, 7.585, 18.904], [-4.307, 10.841, 18.972], [2.063, 6.772, 19.352], [-7.135, 8.047, 19.473], [-0.144, 3.526, 19.122], [-0.941, 6.388, 19.086], [-1.443, 9.81, 19.302], [-2.563, 13.171, 19.173]]}}], "notes_on_the_results": {"notes": ["in cells 1 and 2 the two interfaces together are rich in the semiconductor's anions, as the search could choose among a face's endings and add atoms; a real contact with fewer to draw on could have another barrier", "the search could add or remove atoms at the chemical potentials given, as if from a reservoir, and the interface energy includes what that gained; had the two crystals been their only source, with pure elements left over, the same cells would give 0.71 J/m², or less if those elements reacted in turn"]}, "run_times": ["structure search with the learned potential PET-MAD, 2 runs (106 to 143 atoms): 382 to 661 s each on 16 vCPUs (AMD EPYC, Intel Xeon).", "r²SCAN relaxation in our DFT code, 2 runs (106 to 143 atoms): 396 to 534 s each on 16 vCPUs (AMD EPYC).", "r²SCAN single point in our DFT code (106 atoms): 384 s on 16 vCPUs (AMD EPYC).", "r²SCAN single point in our DFT code (143 atoms): 178 s on 60 vCPUs (AMD EPYC)."]}